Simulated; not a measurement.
{"formula": "Cs2RbNpCl6", "space_group": "P2_1/c", "property": "relaxed structure and formation energy", "method": {"name": "r²SCAN+U (U = 1 eV on Np)", "program": "dft", "known_error": "On 18 oxides and halides of Np and Pu in our tests, each left out of the fit of its elements' energies, it missed measured formation enthalpies by 0.04 eV per atom on average, but, partly against estimated enthalpies, it put some halides 0.05 to 0.27 too low."}, "notes": ["A learned potential took the relaxation's first steps, and DFT finished it. No distortion of lower symmetry was looked for, except any that an order of spins or orbitals brings, so the crystal may be unstable against one.", "The values with spin–orbit coupling rest on a further run, with no atom moved and the spins started along c. All the others leave it out.", "The hull is built from a list of measured and predicted phases of these elements, in the same method. Most of those were relaxed by a learned potential and then loosely by DFT, which in a few left the potential's cell as it was.", "The energies of the metals with a U, and of O₂, F₂ and Cl₂, each have a shift that is fitted to measured formation enthalpies.", "In our tests on halides, partly against estimated enthalpies, the method favoured trivalent Np too much, by up to 0.25 eV per atom, which bears on the energy above the hull.", "A label such as Cl1 counts that element's sites, in the structure's order.", "The formation energy is relative to bcc Cs, bcc Rb, Np's fitted energy and Cl₂'s fitted energy.", "Our list of phases has no other structure of this formula, so none was compared.", "The moments on neptunium are the spins alone, without the orbital moment, which opposes the spin and is usually as large or larger. The real moments on neptunium, and their order, may be quite different, or they may vanish.", "Neptunium has no stable isotope, so this crystal is radioactive.", "The formation energy isn't corrected for spin–orbit coupling.", "In our tests on NpO₂ and PuO₂, the gap in r²SCAN+U was 0.9 to 1.4 eV too narrow (against the measured gaps in McCleskey et al., J. Appl. Phys. 113, 013515, 2013).", "With spin–orbit coupling a gap in r²SCAN+U is usually too narrow, so it needn't be nearer the real one than the gap without.", "r²SCAN+U can choose the wrong magnetic order, or give one to a crystal that really has none."], "caution": "Some of these results are doubtful; see the notes after them.", "structure": {"cell": {"a": 7.93, "b": 8.419, "c": 13.891, "beta": 124.56}, "sites": [["Cs", "4e", 0.2294, 0.0652, 0.7513], ["Rb", "2a", 0, 0, 0], ["Np", "2d", 0.5, 0, 0.5], ["Cl", "4e", 0.1727, 0.1831, 0.4524], ["Cl", "4e", 0.2739, 0.7248, 0.4493], ["Cl", "4e", 0.3651, 0.0353, 0.27]], "relaxed_in": "r²SCAN+U (U = 1 eV on Np)", "before_relaxation": {"source": "a calculated one from the Alexandria database", "space_group": "P2_1/c", "cell": {"a": 8.044, "b": 8.448, "c": 14.06, "beta": 124.87}, "sites": [["Cs", "4e", 0.2317, 0.0608, 0.7509], ["Rb", "2a", 0, 0, 0], ["Np", "2d", 0.5, 0, 0.5], ["Cl", "4e", 0.1789, 0.1837, 0.4524], ["Cl", "4e", 0.2725, 0.7289, 0.4474], ["Cl", "4e", 0.3688, 0.0375, 0.2732]]}}, "values": {"formation_energy_eV_per_atom": -2.362, "energy_above_hull_meV_per_atom": 9, "band_gap_eV": 2.85, "gap_is_direct": false, "least_direct_gap_eV": 2.87, "density_g_per_cm3": 3.48, "volume_Å3_per_atom": 38.19, "magnetic_order": "ferromagnetic", "kind_of_order_is_decided_in_this_method": false, "net_moment_μB_per_formula_unit": 4.0, "band_gap_with_spin_orbit_eV": 2.71, "dimensions_of_bonding": 3, "is_polar": false, "nearest_neighbours_Å": {"Np–Cl": 2.75, "Rb–Cl": 3.2, "Cs–Cl": 3.5}, "neighbours": {"Cs": "8 Cl at 3.50 to 4.04 Å [1 more Cl at 4.63 Å]", "Rb": "6 Cl (2 at 3.20, 2 at 3.23 and 2 at 3.25 Å) [RbCl₆ octahedron]", "Np": "6 Cl (2 at 2.75, 2 at 2.76 and 2 at 2.77 Å) [NpCl₆ octahedron]", "Cl1": "1 Np at 2.76 Å, 1 Rb at 3.23 Å and 3 Cs (1 at 3.51, 1 at 3.73 and 1 at 4.04 Å)", "Cl2": "1 Np at 2.77 Å, 1 Rb at 3.25 Å and 3 Cs (1 at 3.54, 1 at 3.77 and 1 at 4.00 Å)", "Cl3": "1 Np at 2.75 Å, 1 Rb at 3.20 Å and 2 Cs at 3.50 Å"}, "lowest_mixture_of_other_formulas": [{"formula": "Cs3NpCl6", "space_group": "C2/c", "share_of_atoms": 0.667, "formation_energy_eV_per_atom": -2.379, "structure_is_by_analogy": true}, {"formula": "Rb2NpCl5", "space_group": "Pnma", "share_of_atoms": 0.267, "formation_energy_eV_per_atom": -2.394, "structure_is_by_analogy": true}, {"formula": "RbCl", "space_group": "Fm-3m", "share_of_atoms": 0.067, "formation_energy_eV_per_atom": -2.213, "structure_is_from": "the Materials Project"}], "energy_above_that_mixture_meV_per_atom": 9}, "notes_on_the_results": {"notes": ["The relaxed crystal is itself among the listed phases, one from Alexandria.", "The magnetic order is undecided, since the lowest states are too close to rank with confidence. The spins lie 7.9 Å or more apart and hardly couple, so they would be paramagnetic at all but the lowest temperatures.", "Occupations of the f shells' natural orbitals, out of 1 for each spin, with U = 1 eV on Np: Np, majority 1.00 × 4, 0.04 × 2, 0.01 and minority 0.04 × 2, 0.03, 0.01 × 3, 0.00. These 5f orbitals are found without spin–orbit coupling, which would mix them, so the real states are combinations of them.", "The electrons with a U may settle in several states, and this is the lowest that a search found in this cell.", "The band gap is indirect, from Γ to the zone-boundary point k = (0.5, 0, 0). Both edges of the gap belong to the majority spin. The least direct gap within one spin lies at Γ. Here k is in the reciprocal axes of the conventional cell."]}, "run_times": {"relaxation_and_ground_state": ["The learned potential PET-OMat, first guess at the structure, which DFT may not use (20 atoms): 8 s on 4 vCPUs (Intel Xeon).", "r²SCAN+U single point, 7 runs (spin-polarised): from 19 s (20 atoms, 18 k-points, light settings) to 2.0 min (20 atoms, 18 k-points) on 16 vCPUs, summing to 4.5 min.", "r²SCAN+U single point, 4 runs (20 atoms, 8 k-points, spin-polarised, light settings): 28 to 72 s each on 4 vCPUs (Intel Xeon), summing to 3.5 min.", "r²SCAN+U search for the lowest filling of the orbitals, 2 runs (20 atoms, 4 k-points, spin-polarised, light settings): 50 s to 5.4 min each on 4 vCPUs (Intel Xeon).", "r²SCAN+U relaxation, 5 runs (spin-polarised): from 3.4 min (20 atoms, 60 k-points, 2 steps) to 15 min (40 atoms, 36 k-points, 2 steps) on 16 vCPUs, summing to 48 min.", "r²SCAN+U single point with band energies, 3 runs (20 atoms, spin-polarised): from 27 s (8 k-points, bands at 16 k-points) to 1.7 min (72 k-points, bands at 56 k-points) on 16 vCPUs (AMD EPYC), summing to 3.0 min.", "r²SCAN+U+SOC single point with band energies (20 atoms, 8 k-points, bands at 16 k-points): 7.2 min on 16 vCPUs (Intel Xeon).", "r²SCAN+U+SOC single point with band energies (20 atoms, 8 k-points, with a search for the band edges over many further k-points): 21 min on 32 vCPUs (Intel Xeon).", "Together these used 29 vCPU-hours."]}}